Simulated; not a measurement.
{"formula": "C10H16CoO10", "space_group": "P-1", "property": "orbital make-up of the electronic states", "method": {"name": "r²SCAN+U+rVV10 (U = 2.3 eV on Co), with Löwdin's projections of the states", "program": "our DFT code", "known_error": "In our tests on eleven compounds of Cr to Ni, VASP's U, which acts on other orbitals than our DFT code's, gave the d states 1 to 9 points more of the valence edge, in one made the lowest empty state another band's, and moved the d states' centre up by up to 0.4 eV and the anion's p down by up to 0.6 in the five where those were compared, while another choice of orbitals often changes a share by 10 to 60% of itself."}, "notes": ["Our DFT code projects the states on free atoms' orbitals, made orthogonal by Löwdin's method, and our own script averages over energy, so counts and shares are approximate.", "A shell's centre is the mean energy of the middle 80% of its filled states, over all its element's atoms, and its marks are the means around their 10% and 90% points. Its count includes its share of the bonds, so a formally empty shell has one too.", "What a shell has below the lowest energy that is counted, as in the 2s bands of N, O and F, is left out, so its count can be short.", "Energies are from the valence-band top, and states are counted down to −12 eV. A shell may have gaps between its marks, so its centre is a mean and needn't be a level. Weight in a distant band can pull a mark far out, and the centre too.", "The U lowers the filled states of the shell that it acts on and raises the empty ones, so these figures depend on its size.", "The shares of the highest filled and the lowest empty state are means over any states that are degenerate with them. Those within 0.3 eV can differ, since a flatter band nearby can outweigh that state.", "The rest of the states lies in shells that aren't named, such as most elements' outer s, or in no orbital, as between the atoms. Most metals' empty p shells aren't projected on, so their neighbours' counts and shares take in part of that weight.", "The remaining notes are on the crystal's structure and ground state.", "In our tests on oxides, the gap in r²SCAN with a U missed measured ones by 0.5 eV on average, and was about as often too wide as too narrow.", "r²SCAN+U+rVV10 can choose the wrong magnetic order, or give one to a crystal that really has none."], "caution": "The crystal's structure or ground state is in some doubt; see the notes after the results.", "structure": {"cell": {"a": 4.816, "b": 5.573, "c": 11.721, "alpha": 93.82, "beta": 93.57, "gamma": 95.48}, "sites": [["Co", "1a", 0, 0, 0], ["H", "2i", 0.0329, 0.7011, 0.6459], ["H", "2i", 0.1594, 0.6915, 0.842], ["H", "2i", 0.2137, 0.366, 0.9232], ["H", "2i", 0.2794, 0.7268, 0.3897], ["H", "2i", 0.3344, 0.3673, 0.5108], ["H", "2i", 0.3951, 0.916, 0.849], ["H", "2i", 0.4528, 0.2943, 0.0132], ["H", "2i", 0.4963, 0.5691, 0.2988], ["C", "2i", 0.018, 0.8324, 0.5819], ["C", "2i", 0.1903, 0.2054, 0.5066], ["C", "2i", 0.1875, 0.7521, 0.2109], ["C", "2i", 0.2096, 0.0376, 0.5893], ["C", "2i", 0.3945, 0.7362, 0.3122], ["O", "2i", 0.0301, 0.3926, 0.7954], ["O", "2i", 0.2628, 0.8206, 0.8926], ["O", "2i", 0.2489, 0.9081, 0.1408], ["O", "2i", 0.2556, 0.3192, 1.0019], ["O", "2i", 0.4059, 0.0589, 0.6792]], "relaxed_in": "r²SCAN+U+rVV10 (U = 2.3 eV on Co)", "starting_structure": "a measured one from the Crystallography Open Database"}, "values": {"filled_shells": {"Co 3d": {"electrons_per_atom": 7.2, "centre_eV": -2.69, "lower_mark_eV": -5.8, "upper_mark_eV": -0.8}, "H 1s": {"electrons_per_atom": 0.5, "centre_eV": -7.0, "lower_mark_eV": -9.7, "upper_mark_eV": -3.3}, "C 2p": {"electrons_per_atom": 2.5, "centre_eV": -5.72, "lower_mark_eV": -9.6, "upper_mark_eV": -1.6}, "O 2p": {"electrons_per_atom": 4.8, "centre_eV": -4.83, "lower_mark_eV": -9.0, "upper_mark_eV": -1.8}}, "shares_within_0.3_eV_of_the_valence_band_top_percent": {"C 2p": 59, "O 2p": 36, "H 1s": 4, "the rest": 1}, "shares_within_0.3_eV_of_the_conduction_band_bottom_percent": {"Co 3d": 68, "C 2p": 25, "O 2p": 2, "H 1s": 1, "the rest": 3}, "shares_of_the_highest_filled_state_percent": {"C 2p": 63, "O 2p": 33, "H 1s": 3, "the rest": 1}, "shares_of_the_lowest_empty_state_percent": {"Co 3d": 87, "C 2p": 8, "O 2p": 2, "H 1s": 1, "the rest": 2}, "other_spins_edge_below_the_valence_band_top_eV": 0.0, "other_spins_edge_above_the_conduction_band_bottom_eV": 0.17, "top_and_bottom_have_opposite_spins": false}, "ground_state": {"method": "r²SCAN+U+rVV10", "program": "our DFT code", "energy_above_hull_meV_per_atom": 147, "magnetic_order": "ferromagnetic", "kind_of_order_is_decided_in_this_method": false}, "notes_on_the_results": {"notes": ["The remaining notes are on the crystal's structure and ground state.", "Its volume ends 6% smaller than in the measured structure from which it began. The calculation leaves out thermal and zero-point expansion.", "The lowest calculated mixture of competing phases rests on the fitted energy of Co, with which that metal's compounds are usually off by 0.1 eV for each of its atoms, and seldom by over 0.3. Alloys and other metal-rich compounds of Co are left out in r²SCAN+U+rVV10, and one of them might lower the mixture.", "The magnetic order is undecided, since the lowest states are too close to rank with confidence.", "The electrons with a U may settle in several states, and this is the lowest that a search found in this cell."]}, "run_times": {"this_property": ["Our DFT code, r²SCAN+U+rVV10 single point with density of states (37 atoms, 90 k-points, 600-point k-mesh for the density of states, spin-polarised): 2.5 min on 16 vCPUs (AMD EPYC)."]}}